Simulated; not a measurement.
{"formula": "Hf2TiNbN", "space_group": "P4/mmm", "property": "electric field gradients and quadrupole couplings", "method": {"name": "r²SCAN", "program": "dft", "known_error": "In our tests on 74 crystals, 83 quadrupole couplings of various elements lay typically 10% from the measured ones, and within 25% four times in five, though small ones can be far off."}, "notes": ["The gradients are for atoms at rest. Vzz is the tensor's principal value of largest size. A coupling is the size of eQVzz/h, for the isotope's tabulated quadrupole moment Q (Stone, IAEA, INDC(NDS)-0833, 2021).", "Spin–orbit coupling is left out, which can move the gradients at and beside Hf. In our tests it moved some heavy elements' by next to nothing, and Bi's in Bi₂Se₃ by over half."], "caution": "Some of these results are doubtful; see the notes after them.", "values": {"sites": {"Hf": {"Vzz_1e21_V_per_m2": -21.5, "asymmetry": 0.0, "isotope": "177Hf", "quadrupole_coupling_size_MHz": 1755, "highest_NQR_line_MHz": 376}, "Ti": {"Vzz_1e21_V_per_m2": -8.17, "asymmetry": 0.0, "isotope": "49Ti", "quadrupole_coupling_size_MHz": 48.8, "highest_NQR_line_MHz": 10.5}, "Nb": {"Vzz_1e21_V_per_m2": 1.68, "asymmetry": 0.0, "Vzz_axis": "along c", "isotope": "93Nb", "quadrupole_coupling_size_MHz": 13.0, "highest_NQR_line_MHz": 2.17}, "N": {"Vzz_1e21_V_per_m2": -1.35, "asymmetry": 0.0, "isotope": "14N", "quadrupole_coupling_size_MHz": 0.667, "highest_NQR_line_MHz": 0.5}}}, "structure": {"cell": {"a": 4.493, "c": 4.088}, "sites": [["Hf", "2e", 0, 0.5, 0.5], ["Ti", "1a", 0, 0, 0], ["Nb", "1c", 0.5, 0.5, 0], ["N", "1b", 0, 0, 0.5]], "relaxed_in": "r²SCAN", "starting_structure": "a calculated one from the Alexandria database"}, "ground_state": {"method": "r²SCAN", "program": "dft", "energy_above_hull_meV_per_atom": 79, "magnetic_order": "none"}, "notes_on_the_results": {"notes": ["At Nb, a coarser mesh of k-points changes the gradient by 8%.", "By Löwdin's projections, Nb's d orbitals hold 4.42 electrons, and dxy + dx²−y² − (dxz + dyz)/2 − dz² is −0.11, with z along the axis of Vzz. These counts move charge from anions to cations, so they compare only between sites with like neighbours, and to about 0.03 electron. A positive imbalance makes Vzz more positive, but uneven p orbitals, which aren't counted, often outweigh it.", "At Hf, Ti and N, a coarser mesh of k-points may change the gradient by up to a quarter, or by 0.04 × 10²¹ V/m² where it is small."]}, "run_times": {"this_property": ["r²SCAN single point with electric field gradients, 2 runs (5 atoms): 21 s (2,156 k-points) and 36 s (4,536 k-points) on 4 vCPUs (AMD EPYC).", "r²SCAN single point (5 atoms, 1,024 k-points): 15 s on 4 vCPUs (AMD EPYC).", "Together these used 4.8 vCPU-minutes."]}}